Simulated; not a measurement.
{"formula": "BiHfSnO6", "space_group": "P4_2nm", "property": "orbital make-up of the electronic states", "method": {"name": "r²SCAN, with Löwdin's projections of the states", "program": "our DFT code", "known_error": "In our tests on 61 crystals, our DFT code and VASP agreed within 0.05 eV on a centre and 1 point on a share nine times in ten, but another choice of orbitals often changes a share by 10 to 60% of itself, and typically moves a centre by 0.1 eV, or by 0.3 for an early metal's d and 0.7 for a metal's p."}, "notes": ["Our DFT code projects the states on free atoms' orbitals, made orthogonal by Löwdin's method, and our own script averages over energy, so counts and shares are approximate.", "A shell's centre is the mean energy of the middle 80% of its filled states, over all its element's atoms, and its marks are the means around their 10% and 90% points. Its count includes its share of the bonds, so a formally empty shell has one too.", "What a shell has below the lowest energy that is counted, as in the 2s bands of N, O and F, is left out, so its count can be short.", "Energies are from the Fermi level, and states are counted down to −12 eV, or −17 for Bi 6s and Sn 5s. A shell may have gaps between its marks, so its centre is a mean and needn't be a level. Weight in a distant band can pull a mark far out, and the centre too.", "Densities of states are of both spins, and are converged to about 5%, except beside narrow peaks and in dips. Those at the Fermi level are averaged over about 0.1 eV, so beside a steep edge they take in its tail.", "The rest of the states lies in shells that aren't named, such as most elements' outer s, or in no orbital, as between the atoms. Most metals' empty p shells aren't projected on, so their neighbours' counts and shares take in part of that weight.", "These states are calculated without spin–orbit coupling, which would split Bi 6p, Hf 5d and Sn 5p."], "caution": "The crystal's structure or ground state is in some doubt; see the notes after the results.", "structure": {"cell": {"a": 4.894, "c": 10}, "sites": [["Bi", "2a", 0, 0, 0], ["Hf", "2a", 0, 0, 0.3308], ["Sn", "2a", 0, 0, 0.6694], ["O", "4c", 0.1806, 0.1806, 0.5029], ["O", "4c", 0.1987, 0.1987, 0.824], ["O", "4c", 0.2023, 0.2023, 0.1794]], "relaxed_in": "r²SCAN", "starting_structure": "a calculated one from the Alexandria database"}, "values": {"filled_shells": {"Bi 6s": {"electrons_per_atom": 1.5, "centre_eV": -8.75, "lower_mark_eV": -10.3, "upper_mark_eV": -0.3}, "Bi 6p": {"electrons_per_atom": 1.2, "centre_eV": -4.91, "lower_mark_eV": -6.3, "upper_mark_eV": -3.2}, "Hf 5d": {"electrons_per_atom": 1.6, "centre_eV": -4.21, "lower_mark_eV": -6.4, "upper_mark_eV": -2.3}, "Sn 5s": {"electrons_per_atom": 0.6, "centre_eV": -7.41, "lower_mark_eV": -8.4, "upper_mark_eV": -5.7}, "Sn 5p": {"electrons_per_atom": 0.8, "centre_eV": -4.99, "lower_mark_eV": -6.0, "upper_mark_eV": -3.3}, "O 2p": {"electrons_per_atom": 5.0, "centre_eV": -3.39, "lower_mark_eV": -6.1, "upper_mark_eV": -1.8}}, "states_at_the_fermi_level_per_eV_per_atom": 0.2, "mean_states_per_eV_per_atom_in_ranges_from_the_fermi_level": {"−1.5 to 0 eV": 0.1, "−0.3 to 0 eV": 0.27, "0 to 0.3 eV": 0.21, "0 to 1.5 eV": 0.074}, "shares_at_the_fermi_level_percent": {"O 2p": 62, "Bi 6s": 25, "Hf 5d": 6, "Sn 5p": 1, "Bi 6p": 1, "Sn 5s": 1, "the rest": 5}, "states_at_the_fermi_level_per_eV_per_atom_of_its_element": {"Bi 6s": 0.46, "Bi 6p": 0.012, "Hf 5d": 0.11, "Sn 5s": 0.01, "Sn 5p": 0.015, "O 2p": 0.19}}, "ground_state": {"method": "r²SCAN", "program": "our DFT code", "energy_above_hull_meV_per_atom": 104, "magnetic_order": "none"}, "notes_on_the_results": {"notes": ["Within 1.5 eV of the Fermi level the density of states, per eV and atom and averaged over about 0.1 eV, is highest (0.29) at −0.20 eV. It stays above half of that from −0.38 to +0.42 eV. Within 1.5 eV of the Fermi level it is lowest (0.000) at the upper end of that range.", "The remaining notes are on the crystal's structure and ground state.", "By the formula's charges, its Bi has a partly filled s shell, so in the real crystal those ions may split into two valences and open a gap. In our tests BaBiO₃, SrBiO₃ and BiO₂ were metals with one Bi site, but had gaps in lower forms with two."]}, "run_times": {"this_property": ["Our DFT code, r²SCAN single point with density of states (18 atoms, 196 k-points, 1,372-point k-mesh for the density of states): 47 s on 16 vCPUs (AMD EPYC)."]}}